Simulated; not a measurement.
{"formula": "AgInGeTe4", "space_group": "I-4", "property": "point defect", "of": {"defect": "Sn on In's site"}, "method": {"name": "DD-RSH-CAM supercell at one k-point, with the atoms held where r²SCAN+rVV10 left them after a search in PBEsol, and corrected for its size", "program": "VASP 6.6.1, with our DFT code for the band gap and the permittivities, and pydefect 0.10.1 for the correction", "known_error": "Seventeen donors' levels were 0.19 eV from measured ones on average, but the six deeper than 0.1 eV were 0.4 off and the worst 1.7."}, "notes": ["Charges from +1 to −1 were calculated, in a supercell of 56 atoms whose images lie 12.3 Å apart. There, at one mean-value k-point, away from Γ, VASP relaxed eleven defect structures with PBEsol, and then, with r²SCAN+rVV10, the best at each charge that the defect held. A relaxation stops, often at its first step in the second functional, once it is predicted to gain under 4 meV more in the first or 8 meV in the second, and that gain is counted. One that runs out of steps may have up to 50 meV left. The size correction (after Kumagai and Oba) uses a static permittivity of 13.3 to 14.3 by axis.", "Only the nearest neighbours are listed, so longer bonds may be left out.", "The remaining notes are on the crystal's structure and ground state.", "r²SCAN+rVV10 puts Cu's and Ag's filled d levels too high, so such a compound's gap is typically 0.6 to 1.1 eV too narrow, and can close.", "With spin–orbit coupling a gap in r²SCAN+rVV10 is usually too narrow, so it needn't be nearer the real one than the gap without."], "caution": "Some of these results are doubtful; see the notes after them.", "values": {"host_band_gap_eV": 1.4, "stable_charges": [1, 0, -1], "transition_levels": [{"charges": "+1/0", "above_valence_band_eV": 0.94, "below_conduction_band_eV": 0.47}, {"charges": "0/-1", "above_valence_band_eV": 0.99, "below_conduction_band_eV": 0.42}]}, "structure": {"cell": {"a": 6.145, "c": 11.901}, "sites": [["Ag", "2a", 0, 0, 0], ["In", "2c", 0, 0.5, 0.25], ["Ge", "2b", 0, 0, 0.5], ["Te", "8g", 0.2054, 0.2677, 0.6329]], "relaxed_in": "r²SCAN+rVV10", "starting_structure": "a guess, made by putting other elements into another crystal's structure, and relaxing or resizing it with learned potentials"}, "ground_state": {"method": "r²SCAN+rVV10", "program": "our DFT code", "energy_above_hull_meV_per_atom": 0, "magnetic_order": "none"}, "notes_on_the_results": {"notes": ["VASP then ran DD-RSH-CAM on three of the defect's structures and on the perfect cell, with the atoms held. Those are the states that were stable in r²SCAN or might become so, and the hybrid hasn't tested any other charge. The valence-band top is the perfect cell's highest level, moved by r²SCAN's step from its k-point to the true top, and the gap of 1.4 eV is DD-RSH-CAM's by our DFT code. These values leave out spin–orbit coupling, which narrows the ground state's gap by 0.24 eV. DD-RSH-CAM's share of exact exchange falls from 100% at short range to 9% at long range, which is the inverse of the crystal's electronic permittivity, and is half way between at 0.4 Å.", "As the Fermi level rises through the gap, the defect's charge goes from +1 to 0, then −1. (+1/0) lies 0.94 eV above the valence-band top and 0.47 eV below the conduction-band bottom. (0/−1) lies 0.99 eV above the valence-band top and 0.42 eV below the conduction-band bottom.", "Counting from the valence-band top, the study from r²SCAN+rVV10's energies, in HSE06's gap of 1.3 eV, has (+1/0) at 0.84 eV; (0/−1) at 0.90 eV. That puts (+1/0) 0.51 eV and (0/−1) 0.44 eV below HSE06's conduction-band bottom.", "At a charge of +1, it has 4 Te at 2.81 Å, where In had 4 Te at 2.82 Å. At a charge of 0, with one unpaired electron and 73% of the atoms' spin on three Te and one Sn, it has 4 Te at 2.89 to 2.94 Å, where In had 4 Te at 2.82 Å. At a charge of −1, it has 4 Te at 2.95 to 3.03 Å, where In had 4 Te at 2.82 Å, and lies 0.5 Å off the site.", "The charge 0 is stable by only 0.03 eV, which is within this method's error, so it may not be stable at all."]}, "run_times": {"this_property": ["Our DFT code, r²SCAN DFPT permittivity and Born charges with their ground state (7 atoms, 5×5×5 k-mesh, 7×7×7 k-mesh for the density and further k-points of its own for the field's response): 69 s on 16 vCPUs (AMD EPYC).", "Our DFT code, RPA@r²SCAN dielectric matrix at one q-point with its ground state (7 atoms, 4 k-points, 937 empty bands, 150 eV screening cutoff): 18 s on 16 vCPUs (AMD EPYC).", "Our DFT code, DD-RSH-CAM single point, 2 runs (7 atoms, 75 k-points): 49 to 57 s each on 16 vCPUs (AMD EPYC).", "Our DFT code, DD-RSH-CAM's screened stand-in single point with band energies (7 atoms, 75 k-points, bands at 2 k-points): 84 s on 16 vCPUs (AMD EPYC).", "Our DFT code, r²SCAN single point, 2 runs (7 atoms): 10 s (4×4×4 k-mesh) and 28 s (200 k-points) on 4 vCPUs (AMD EPYC).", "Our DFT code, r²SCAN single point with band energies, 2 runs (7 atoms, 5×5×5 k-mesh): 14 s (bands at 6 k-points) and 27 s (bands at 87 k-points) on 4 vCPUs (AMD EPYC).", "Our DFT code, HSE06 single point with band energies (7 atoms, 75 k-points, bands at 2 k-points): 72 s on 16 vCPUs (AMD EPYC).", "Our DFT code, HSE06 single point (7 atoms, 75 k-points): 80 s on 16 vCPUs (AMD EPYC).", "Our DFT code, r²SCAN single point with band energies (7 atoms, 75 k-points, bands at 4 k-points): 8 s on 4 vCPUs (AMD EPYC).", "Our DFT code, r²SCAN DFPT Γ-point phonons, permittivity and Born charges with their ground state (7 atoms, 5×5×5 k-mesh, 7×7×7 k-mesh for the density and further k-points of its own for the field's response): 2.8 min on 16 vCPUs (AMD EPYC).", "pydefect, finite-size charge corrections, 15 runs: 2 to 3 s each on 4 vCPUs, summing to 31 s.", "Its runs, timed or not, include those on the perfect crystal, and the semilocal search for the defect's structures."]}}